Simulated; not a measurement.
{"formula": "Ru3Al2B2", "space_group": "Cmmm", "property": "plasma frequency and Fermi velocity", "method": {"name": "r²SCAN", "program": "The DFT code and BoltzTraP2 26.3.1", "known_error": "In our tests on 28 metals, its plasma frequencies missed the measured ones by 13% in the median and were mostly too high, most of all in the magnets Fe and FeSn, at 1.7 and 2.6 times the measured."}, "notes": ["BoltzTraP2 interpolated the bands from 1116 irreducible k-points. The sums over the Fermi surface are at 300 K, without spin–orbit coupling. The plasma frequency is Drude's, unscreened. All electrons are taken to have one mean free path λ, which isn't calculated. Correlations that make electrons heavier are left out."], "values": {"plasma_frequency_eV": 3.99, "rms_fermi_velocity_1e5_m_per_s": 4.37, "resistivity_times_mean_free_path_1e-16_ohm_m2": 14.7, "lowest_plasma_frequency_eV": 3.12, "highest_plasma_frequency_eV": 4.5, "resistivity_times_mean_free_path_along_best_axis_1e-16_ohm_m2": 11.8, "resistivity_times_mean_free_path_along_worst_axis_1e-16_ohm_m2": 22.2}, "structure": {"cell": {"a": 3.022, "b": 17.645, "c": 2.921}, "sites": [["Ru", "2a", 0, 0, 0], ["Ru", "4i", 0, 0.1749, 0], ["Al", "4j", 0, 0.4211, 0.5], ["B", "4j", 0, 0.2779, 0.5]], "relaxed_in": "r²SCAN", "starting_structure": "a calculated one from the Materials Project"}, "ground_state": {"method": "r²SCAN", "program": "dft", "energy_above_hull_meV_per_atom": 81, "magnetic_order": "none"}, "notes_on_the_results": {"notes": ["The plasma frequency is 4.50 eV along c, 4.21 along a and 3.12 along b, with a root mean square of 3.99.", "The resistivity times λ is 11.8 × 10⁻¹⁶ Ω m² along c, 13.3 along a and 22.2 along b, with a harmonic mean of 14.7."]}, "run_times": {"this_property": ["r²SCAN single point with band energies (7 atoms, 640 k-points, bands at 176 k-points): 14 s on 4 vCPUs (AMD EPYC).", "r²SCAN single point with band energies, 4 runs (7 atoms, 640 k-points): from 5 s (bands at 320 k-points) to 8 s (bands at 1,116 k-points) on 16 vCPUs (AMD EPYC), summing to 27 s.", "BoltzTraP2, band interpolation and Boltzmann transport, 3 runs (7 atoms, 6 bands): from 7 s (176 irreducible k-points) to 13 s (1,116 irreducible k-points) on 4 vCPUs (AMD EPYC), summing to 27 s.", "Together these used 9.9 vCPU-minutes."]}}